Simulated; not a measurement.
{"formula": "AgCuIn2Te4", "space_group": "I-4", "property": "effective masses", "method": {"name": "r²SCAN+rVV10 without spin–orbit coupling or phonons, as the bare bands' conductivity masses, averaged over each edge's carriers at 300 K", "program": "The DFT code and BoltzTraP2 26.3.1", "known_error": "In our tests against HSE06 with spin–orbit coupling, r²SCAN's mean masses were 8% off for the electrons of 12 semiconductors and 13% off for the holes of nine, which were mostly too light."}, "notes": ["A carrier's mass is the harmonic mean over directions.", "The distance to the next band is the least at one k-point, among the states within 0.1 eV of the edge.", "A density-of-states mass gives the effective density of states at 300 K, and can lie under the conductivity mass where a band isn't parabolic.", "Spin–orbit coupling on its heavy atoms can change the masses markedly.", "The remaining notes are on the crystal's structure and ground state.", "The ground state's two gaps alone don't show whether spin–orbit coupling has inverted the bands.", "r²SCAN+rVV10 puts Cu's and Ag's filled d levels too high, so such a compound's gap is typically 0.6 to 1.1 eV too narrow, and can close.", "With spin–orbit coupling a gap in r²SCAN+rVV10 is usually too narrow, unless the bands are inverted, so it needn't be nearer the real one than the gap without."], "structure": {"cell": {"a": 6.317, "c": 12.662}, "sites": [["Ag", "2a", 0, 0, 0], ["Cu", "2c", 0, 0.5, 0.25], ["In", "2b", 0, 0, 0.5], ["In", "2d", 0, 0.5, 0.75], ["Te", "8g", 0.2303, 0.2637, 0.1309]], "relaxed_in": "r²SCAN+rVV10", "starting_structure": "a calculated one from the Materials Project"}, "values": {"electron_mass_mₑ": 0.066, "electron_masses_by_direction_mₑ": {"in the ab plane": 0.064, "along c": 0.07}, "electron_density_of_states_mass_mₑ": 0.058, "effective_density_of_conduction_states_at_300_K_per_cm3": 3.5e+17, "conduction_bottom_at": "Γ", "distance_to_the_next_conduction_band_eV": 1.24, "hole_mass_mₑ": 0.53, "hole_masses_by_direction_mₑ": {"in the ab plane": 0.53, "along c": 0.54}, "hole_density_of_states_mass_mₑ": 1.5, "effective_density_of_valence_states_at_300_K_per_cm3": 4.7e+19, "valence_top_at": "Γ", "distance_to_the_next_valence_band_eV": 0.0}, "ground_state": {"method": "r²SCAN+rVV10", "program": "dft", "energy_above_hull_meV_per_atom": 3, "magnetic_order": "none"}, "notes_on_the_results": {"notes": ["Three bands meet at the valence top."]}, "run_times": {"this_property": ["r²SCAN+rVV10 single point with band energies (8 atoms, 5×5×5 k-mesh, bands at 34 k-points): 72 s on 4 vCPUs (Intel Xeon).", "r²SCAN+rVV10 single point with band energies, 5 runs (8 atoms, 5×5×5 k-mesh): from 20 s (bands at 160 k-points) to 41 s (bands at 320 k-points) on 16 vCPUs (AMD EPYC), summing to 2.7 min.", "BoltzTraP2, band interpolation and Boltzmann transport (8 atoms, 4 bands, 689 irreducible k-points): 14 s on 4 vCPUs (Intel Xeon).", "Together these used 49 vCPU-minutes."]}}